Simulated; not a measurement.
{"formula": "RhCuAgZn", "space_group": "F-43m", "property": "relaxed structure and formation energy", "method": {"name": "r²SCAN", "program": "dft", "known_error": "On alloys and other crystals with few anions or none in our tests, it missed measured formation enthalpies by 0.05 eV per atom and volumes by 1.5% on average. Its competing phases and elements may have used any of our builds. Put on one zero, their energies agreed within 0.13 meV per atom in nine of ten, but about one magnetic run in fifty ended in another state."}, "notes": ["A learned potential took the relaxation's first steps, and DFT finished it. No distortion of lower symmetry was looked for, except any that an order of spins or orbitals brings, so the crystal may be unstable against one.", "The hull is built from a list of measured and predicted phases of these elements, in the same method. Most of those were relaxed by a learned potential and then loosely by DFT, which in a few left the potential's cell as it was.", "In our tests the cohesive energies of 22 transition metals missed by 0.4 eV per atom on average, and a compound carries its elements' errors in proportion.", "The states at the Fermi level are averaged over about 0.1 eV.", "The formation energy is relative to fcc Rh, fcc Cu, fcc Ag and hcp Zn.", "Our list of phases has no other structure of this formula, so none was compared."], "structure": {"cell": {"a": 6.038}, "sites": [["Rh", "4a", 0, 0, 0], ["Cu", "4c", 0.25, 0.25, 0.25], ["Ag", "4b", 0.5, 0.5, 0.5], ["Zn", "4d", 0.75, 0.75, 0.75]], "relaxed_in": "r²SCAN", "before_relaxation": {"source": "a calculated one from the Alexandria database", "space_group": "F-43m", "cell": {"a": 6.122}, "sites": [["Rh", "4a", 0, 0, 0], ["Cu", "4c", 0.25, 0.25, 0.25], ["Ag", "4b", 0.5, 0.5, 0.5], ["Zn", "4d", 0.75, 0.75, 0.75]]}}, "values": {"formation_energy_eV_per_atom": -0.11, "energy_above_hull_meV_per_atom": 108, "cohesive_energy_eV_per_atom": 3.53, "band_gap_eV": 0.0, "states_at_fermi_level_per_eV_per_atom": 0.23, "unenhanced_sommerfeld_coefficient_mJ_per_K2_per_mol_of_atoms": 0.55, "density_g_per_cm3": 10.25, "volume_Å3_per_atom": 13.76, "magnetic_order": "none", "dimensions_of_bonding": 3, "is_polar": false, "nearest_neighbours_Å": {"Cu–Ag": 2.61, "Rh–Zn": 2.61}, "neighbours": {"Rh": "4 Zn at 2.61 Å, 4 Cu at 2.61 Å and 6 Ag at 3.02 Å", "Cu": "4 Ag at 2.61 Å, 4 Rh at 2.61 Å and 6 Zn at 3.02 Å", "Ag": "4 Cu at 2.61 Å, 4 Zn at 2.61 Å and 6 Rh at 3.02 Å", "Zn": "4 Rh at 2.61 Å, 4 Ag at 2.61 Å and 6 Cu at 3.02 Å"}, "lowest_mixture_of_other_formulas": [{"formula": "RhZn", "space_group": "Pm-3m", "share_of_atoms": 0.5, "formation_energy_eV_per_atom": -0.436, "structure_is_from": "the Materials Project"}, {"formula": "Ag", "share_of_atoms": 0.25}, {"formula": "Cu", "share_of_atoms": 0.25}], "energy_above_that_mixture_meV_per_atom": 108}, "notes_on_the_results": {"notes": ["No lower state came from starting with parallel spins."]}, "run_times": {"relaxation_and_ground_state": ["The learned potential PET-MAD, first guess at the structure, which DFT may not use (4 atoms): 13 s on 4 vCPUs (AMD EPYC).", "r²SCAN single point, 4 runs (4 atoms): from 4 s (8×8×8 k-mesh, light settings) to 8 s (8×8×8 k-mesh, spin-polarised, light settings) on 4 vCPUs (Intel Xeon), summing to 26 s.", "r²SCAN relaxation, 2 runs (4 atoms, 4 steps): 9 s (9×9×9 k-mesh) and 27 s (16×16×16 k-mesh) on 4 vCPUs (Intel Xeon).", "r²SCAN single point with band energies (4 atoms, 9×9×9 k-mesh, bands at 132 k-points): 12 s on 4 vCPUs (Intel Xeon).", "Together these used 5.8 vCPU-minutes."]}}